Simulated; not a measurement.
{"material": "amorphous SiO₂/largely crystalline HfO₂ with an oxide layer of 75% Ta and 25% Lu", "family": "dipole layers between amorphous silica and largely crystalline hafnia", "design": {"dopant": "Lu", "codopant": "Ta", "share": 75}, "added_cations_1e14_per_cm2": {"Lu": 1.81, "Ta": 5.44}, "method": "Learned potentials made this structure. NEP89 quenched the two films, and PET-MAD relaxed them, and then, with every mass set to 25 u, melted the middle of the stack at 5000 K, held it at 3200 K for 4.5 ps, cooled it to 1400 K in 9 ps and then to 100 K, and relaxed it. r²SCAN at 500 eV (PAW, Γ point, dipole correction) then relaxed it for up to 12 steps, towards 0.12 eV/Å. Atoms tagged 0 stayed where the potentials put them, and those tagged 2 moved as one body. The undoped stacks' and crystalline oxides' values were calculated beforehand in the DFT code, with the same PAW files. A threshold shift is the vacuum step of a blank, which is the same stack with a layer of HfO₂, less this stack's.", "check_against_measurements": "This method missed its check: for six elements, differences between mean shifts were 0.32 V off, where 0.25 was allowed and predicting no change gives 0.44. That supports a large change's direction, and not its size. The other quantities are unchecked. No measured shift was compared for Lu.", "limits": "There is no silicon channel, gate metal or fixed charge, and the layer was put at the interface by hand. The potentials have no explicit long-range electrostatics. PET-MAD's energies favour large dipoles more than r²SCAN's do, so it probably exaggerates differences between layers. The slab's free faces can set its gap. The melt's height is fixed by an assumed volume for each oxide, which the added thickness mostly repeats.", "note": "This is one small glass. Its step scatters from glass to glass by 0.6 to 1.2 V, depending on the layer, so only the mean of many is a prediction. A state's shares are as the DFT code divides it among the atoms, and another division would give other shares.", "zero_of_the_shifts": "The blank only adds HfO₂ to HfO₂, which should shift nothing, yet its vacuum step lies 0.26 ± 0.05 V from that of the stack with no layer, for an unknown cause. So the zero of these shifts is unsure by about that much, and those from the blank were mostly more negative than the measured ones.", "threshold_shift_of_all_cells_V": {"mean": 0.035, "standard_error": 0.078, "cells": 127, "mean_from_the_stack_with_no_layer": 0.296}, "r2SCAN": {"vacuum_step_hafnia_less_silica_eV": -1.406, "slab_gap_eV": 3.988, "highest_filled_state_shares": {"Si": 0.02, "O": 0.93, "Hf": 0.01, "Lu": 0.04, "Ta": 0.01}, "lowest_empty_state_shares": {"Si": 0.02, "O": 0.34, "Hf": 0.03, "Lu": 0.0, "Ta": 0.61}, "threshold_shift_V": -0.736, "largest_force_left_eV_per_angstrom": 0.118, "dopants": {"Lu": {"effective_coordination_number": 5.32, "oxygen_bond_angstrom": 2.238, "share_of_its_oxygens_on_Si": 0.46, "share_of_its_oxygens_on_Hf": 0.54}, "Ta": {"effective_coordination_number": 4.96, "oxygen_bond_angstrom": 1.943, "share_of_its_oxygens_on_Si": 0.4, "share_of_its_oxygens_on_Hf": 0.32}}, "Si_O_Si_bridges": 42, "oxygens_on_one_Si": 13, "O_O_bonds": 0}, "structure_from_the_learned_potentials": {"cell_angstrom": [10.5, 10.5, 30.0], "elements": "Si Si O O O Si O Si Si O O Si O O Si O O O O O O Si O O Si Si Si Si O O O Si O O O O Si O Si O O O O O Si O O O Si O O Si O Si O O Si O O O Si O Si O O O O O Si O Si O Hf O Hf O O O O O O O O O Hf Hf Hf Hf O O O O O O O Hf Hf Hf O O O O O Hf Hf O O O O Hf O Hf O O O Hf O Hf Hf O Hf O O Hf O O O O Hf Hf Hf O Hf O O O O O Hf O Hf O O O O O O Lu O O O Ta O O O O Ta O O O Ta Ta Ta O O O O O Ta Lu", "tags": "11010011101110000100101101000010011000100000001101111100010111110011101111111111112121212122211211222122222122221212212212121221212111212111122211111111111111111111111111", "positions_angstrom": [[9.463, 1.407, 14.326], [5.66, 7.482, 9.709], [6.332, 1.3, 5.379], [6.792, 9.194, 13.461], [5.314, 8.679, 8.586], [4.929, 1.329, 6.232], [8.791, 4.306, 16.815], [7.377, 3.807, 10.647], [0.622, 9.612, 12.577], [9.841, 3.925, 7.106], [6.16, 4.81, 11.173], [6.244, 9.473, 11.954], [7.922, 0.93, 14.32], [1.359, 10.039, 5.625], [8.41, 9.022, 7.573], [3.289, 8.158, 5.806], [5.456, 6.79, 6.602], [10.088, 1.496, 15.791], [3.045, 9.826, 7.818], [9.927, 9.384, 7.144], [4.365, 6.587, 10.16], [8.284, 3.799, 7.568], [1.172, 2.83, 11.499], [2.171, 10.239, 12.448], [10.483, 0.13, 6.271], [9.682, 4.277, 12.803], [7.74, 1.018, 6.153], [6.879, 6.454, 7.297], [4.402, 2.863, 6.313], [0.426, 1.409, 7.141], [10.073, 9.295, 11.357], [3.821, 6.833, 6.585], [3.861, 0.31, 5.542], [3.766, 1.826, 12.159], [3.335, 4.382, 11.85], [8.003, 7.577, 6.968], [0.567, 2.962, 7.532], [3.082, 6.84, 8.063], [0.739, 1.756, 10.238], [7.867, 2.301, 7.14], [8.279, 9.181, 9.165], [9.19, 0.723, 5.4], [6.716, 6.516, 8.916], [3.444, 5.372, 5.958], [4.472, 10.071, 8.592], [1.948, 3.514, 6.958], [0.639, 10.39, 19.054], [4.285, 0.151, 10.029], [2.856, 9.693, 6.188], [9.182, 5.496, 13.757], [9.755, 0.987, 10.214], [3.329, 5.767, 9.232], [6.232, 8.112, 11.065], [6.845, 10.221, 14.696], [8.104, 3.951, 9.159], [0.556, 2.949, 9.15], [3.469, 4.04, 6.908], [7.523, 10.332, 11.302], [7.447, 10.14, 6.935], [0.843, 8.176, 13.296], [7.445, 5.142, 16.982], [2.001, 0.793, 10.309], [1.782, 4.4, 11.36], [9.884, 2.859, 13.623], [3.98, 4.497, 8.413], [5.157, 0.792, 7.766], [1.96, 5.272, 9.992], [4.732, 10.008, 12.206], [3.442, 0.348, 11.401], [7.414, 4.981, 6.872], [8.895, 10.071, 10.47], [8.688, 3.992, 11.595], [7.709, 6.557, 20.406], [7.356, 5.358, 18.655], [7.748, 1.389, 20.469], [6.006, 5.387, 20.769], [9.485, 0.162, 20.896], [5.185, 10.386, 17.771], [9.314, 7.898, 20.991], [1.4, 5.78, 14.826], [6.102, 7.933, 20.872], [9.571, 2.647, 20.812], [2.451, 9.62, 24.613], [4.219, 2.65, 19.071], [2.449, 2.936, 23.087], [0.817, 0.696, 17.138], [5.948, 8.184, 23.093], [9.455, 9.26, 19.434], [4.199, 6.781, 22.607], [5.958, 2.69, 20.992], [9.45, 9.616, 24.617], [7.698, 9.303, 22.8], [2.448, 1.56, 24.56], [7.827, 10.471, 19.014], [5.324, 0.232, 14.979], [4.201, 0.27, 24.184], [2.57, 3.958, 19.155], [0.698, 1.332, 20.502], [2.449, 6.81, 24.562], [0.699, 9.303, 22.797], [0.702, 6.782, 22.606], [7.588, 2.764, 19.019], [0.699, 4.053, 22.794], [5.949, 2.936, 23.087], [7.7, 0.269, 24.186], [2.447, 4.368, 24.614], [7.697, 6.783, 22.606], [2.464, 7.861, 20.932], [4.198, 1.532, 22.603], [7.7, 5.52, 24.186], [0.702, 1.531, 22.601], [9.449, 2.935, 23.087], [9.443, 5.404, 20.334], [5.95, 4.364, 24.616], [2.398, 7.533, 17.451], [4.199, 5.52, 24.188], [7.7, 1.531, 22.602], [6.128, 9.254, 19.145], [0.7, 5.519, 24.185], [9.45, 6.806, 24.56], [2.358, 8.922, 19.089], [4.2, 4.054, 22.799], [0.56, 7.899, 19.169], [9.449, 8.185, 23.091], [5.837, 0.17, 20.536], [4.202, 9.306, 22.796], [9.449, 1.555, 24.556], [0.801, 2.346, 18.553], [2.45, 8.186, 23.09], [4.185, 1.326, 20.568], [0.7, 0.27, 24.183], [10.479, 0.393, 13.45], [4.237, 6.612, 20.482], [2.662, 0.083, 20.419], [5.949, 9.614, 24.621], [2.69, 4.157, 17.068], [9.45, 4.366, 24.614], [2.349, 2.664, 20.894], [5.893, 3.945, 19.316], [2.283, 0.84, 15.486], [0.683, 6.437, 20.489], [5.95, 1.554, 24.554], [7.7, 4.054, 22.797], [5.946, 6.805, 24.562], [6.006, 4.42, 16.714], [2.647, 10.326, 17.593], [7.31, 9.466, 16.056], [9.491, 3.87, 18.753], [2.94, 3.44, 14.471], [4.307, 8.179, 19.139], [4.436, 2.35, 16.514], [4.106, 0.588, 16.401], [7.855, 7.981, 18.743], [3.698, 5.914, 15.775], [9.123, 8.255, 14.606], [0.968, 5.243, 18.485], [10.443, 6.813, 14.322], [10.39, 6.927, 16.29], [0.597, 5.032, 12.305], [4.226, 5.206, 18.99], [4.226, 4.141, 15.628], [5.029, 3.487, 12.113], [8.69, 8.19, 16.4], [2.407, 5.356, 20.659], [9.872, 9.516, 17.192], [7.572, 6.635, 16.362], [6.468, 2.496, 11.134], [5.418, 3.831, 13.856], [1.878, 5.968, 16.715], [2.001, 1.843, 13.614]]}, "structure_after_r2SCAN": {"cell_angstrom": [10.5, 10.5, 30.0], "elements": "Si Si O O O Si O Si Si O O Si O O Si O O O O O O Si O O Si Si Si Si O O O Si O O O O Si O Si O O O O O Si O O O Si O O Si O Si O O Si O O O Si O Si O O O O O Si O Si O Hf O Hf O O O O O O O O O Hf Hf Hf Hf O O O O O O O Hf Hf Hf O O O O O Hf Hf O O O O Hf O Hf O O O Hf O Hf Hf O Hf O O Hf O O O O Hf Hf Hf O Hf O O O O O Hf O Hf O O O O O O Lu O O O Ta O O O O Ta O O O Ta Ta Ta O O O O O Ta Lu", "tags": "11010011101110000100101101000010011000100000001101111100010111110011101111111111112121212122211211222122222122221212212212121221212111212111122211111111111111111111111111", "positions_angstrom": [[9.609, 1.315, 14.286], [5.671, 7.487, 9.704], [6.332, 1.3, 5.379], [6.945, 9.068, 13.443], [5.314, 8.679, 8.586], [4.929, 1.329, 6.232], [9.06, 4.21, 16.72], [7.396, 3.783, 10.64], [0.726, 9.537, 12.495], [9.841, 3.925, 7.106], [6.178, 4.789, 11.142], [6.346, 9.424, 11.968], [8.08, 0.815, 14.32], [1.359, 10.039, 5.625], [8.41, 9.022, 7.573], [3.289, 8.158, 5.806], [5.456, 6.79, 6.602], [10.32, 1.412, 15.711], [3.045, 9.826, 7.818], [9.927, 9.384, 7.144], [4.375, 6.596, 10.162], [8.284, 3.799, 7.568], [1.224, 2.817, 11.477], [2.284, 10.152, 12.412], [10.483, 0.13, 6.271], [9.714, 4.217, 12.806], [7.74, 1.018, 6.153], [6.879, 6.454, 7.297], [4.402, 2.863, 6.313], [0.426, 1.409, 7.141], [10.149, 9.262, 11.288], [3.821, 6.833, 6.585], [3.861, 0.31, 5.542], [3.834, 1.788, 12.152], [3.368, 4.35, 11.838], [8.003, 7.577, 6.968], [0.567, 2.962, 7.532], [3.082, 6.84, 8.063], [0.769, 1.741, 10.225], [7.867, 2.301, 7.14], [8.279, 9.181, 9.165], [9.19, 0.723, 5.4], [6.716, 6.516, 8.916], [3.444, 5.372, 5.958], [4.472, 10.071, 8.592], [1.948, 3.514, 6.958], [0.966, 10.328, 18.978], [4.315, 0.122, 10.039], [2.856, 9.693, 6.188], [9.271, 5.41, 13.81], [9.778, 0.98, 10.197], [3.342, 5.774, 9.233], [6.287, 8.088, 11.051], [7.044, 10.076, 14.69], [8.104, 3.951, 9.159], [0.556, 2.949, 9.15], [3.469, 4.04, 6.908], [7.599, 10.313, 11.324], [7.447, 10.14, 6.935], [0.952, 8.079, 13.159], [7.719, 5.058, 16.88], [2.015, 0.767, 10.311], [1.818, 4.382, 11.347], [9.954, 2.779, 13.572], [3.98, 4.497, 8.413], [5.157, 0.792, 7.766], [1.977, 5.285, 10.0], [4.853, 9.99, 12.22], [3.538, 0.296, 11.434], [7.414, 4.981, 6.872], [8.945, 10.056, 10.455], [8.692, 3.964, 11.613], [8.036, 6.489, 20.3], [7.654, 5.306, 18.55], [8.078, 1.331, 20.372], [6.343, 5.325, 20.683], [9.818, 0.114, 20.808], [5.422, 10.419, 17.78], [9.641, 7.836, 20.889], [1.605, 5.745, 14.736], [6.455, 7.881, 20.743], [9.906, 2.599, 20.71], [2.797, 9.554, 24.507], [4.548, 2.603, 18.969], [2.794, 2.87, 22.982], [1.074, 0.62, 17.053], [6.294, 8.119, 22.987], [9.79, 9.21, 19.354], [4.545, 6.716, 22.501], [6.293, 2.622, 20.888], [9.796, 9.55, 24.512], [8.044, 9.238, 22.695], [2.794, 1.494, 24.454], [8.151, 10.408, 18.935], [5.525, 0.087, 14.955], [4.547, 0.205, 24.079], [2.907, 3.918, 19.066], [1.031, 1.284, 20.4], [2.795, 6.744, 24.457], [1.045, 9.238, 22.692], [1.048, 6.717, 22.5], [7.917, 2.705, 18.926], [1.045, 3.988, 22.689], [6.295, 2.871, 22.982], [8.046, 0.204, 24.08], [2.792, 4.303, 24.508], [8.043, 6.718, 22.501], [2.808, 7.803, 20.836], [4.544, 1.467, 22.498], [8.045, 5.454, 24.08], [1.047, 1.466, 22.496], [9.795, 2.87, 22.981], [9.758, 5.347, 20.234], [6.296, 4.299, 24.511], [2.685, 7.47, 17.351], [4.544, 5.454, 24.083], [8.046, 1.466, 22.497], [6.442, 9.218, 19.03], [1.046, 5.454, 24.08], [9.795, 6.741, 24.455], [2.687, 8.856, 19.0], [4.545, 3.988, 22.694], [0.895, 7.851, 19.094], [9.795, 8.12, 22.986], [6.171, 0.097, 20.455], [4.548, 9.24, 22.69], [9.795, 1.49, 24.45], [1.099, 2.286, 18.454], [2.796, 8.12, 22.985], [4.531, 1.268, 20.457], [1.046, 0.205, 24.078], [10.604, 0.311, 13.389], [4.576, 6.551, 20.38], [3.012, 0.032, 20.293], [6.294, 9.548, 24.516], [2.963, 4.125, 16.995], [9.796, 4.301, 24.509], [2.692, 2.606, 20.791], [6.22, 3.884, 19.22], [2.506, 0.818, 15.438], [1.002, 6.374, 20.388], [6.296, 1.488, 24.449], [8.046, 3.988, 22.692], [6.292, 6.739, 24.457], [6.269, 4.341, 16.642], [2.899, 10.224, 17.481], [7.532, 9.356, 16.06], [9.829, 3.814, 18.655], [3.14, 3.381, 14.423], [4.638, 8.111, 19.034], [4.678, 2.296, 16.404], [4.343, 0.531, 16.354], [8.216, 7.915, 18.595], [3.937, 5.85, 15.655], [9.336, 8.181, 14.594], [1.264, 5.198, 18.418], [10.598, 6.727, 14.244], [10.625, 6.859, 16.242], [0.622, 4.998, 12.3], [4.558, 5.155, 18.898], [4.484, 4.081, 15.537], [5.073, 3.469, 12.091], [8.939, 8.095, 16.42], [2.738, 5.307, 20.564], [10.16, 9.465, 17.123], [7.823, 6.542, 16.255], [6.487, 2.468, 11.096], [5.609, 3.804, 13.808], [2.138, 5.922, 16.614], [2.106, 1.826, 13.605]]}, "run_times": ["melt and quench of 2 cells with the learned potential PET-MAD, 64 runs (170 atoms): 3,289 to 6,056 s each on 4 vCPUs (AMD EPYC, Intel Xeon).", "r²SCAN relaxation, 127 runs (170 atoms): 133 to 1,243 s each on 16 vCPUs (AMD EPYC, Intel Xeon).", "HSE06 single point, 4 runs (170 atoms): 658 to 1,104 s each on 16 vCPUs (AMD EPYC, Intel Xeon)."]}